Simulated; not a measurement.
{"formula": "CuAu8Ga2", "space_group": "C2/m", "property": "Mössbauer parameters", "of": {"nucleus": "197Au"}, "method": {"name": "r²SCAN", "program": "dft", "known_error": "Those of linear gold(I) were 11 to 38% too small, and those of square-planar gold(III) up to 1.9 mm/s off, most of all where the measured one is near zero."}, "notes": ["Spin–orbit coupling is left out, which can move the gradients at and beside Au. In our tests it moved some heavy elements' by next to nothing, and Bi's in Bi₂Se₃ by over half.", "Where the asymmetry is near 1, the signs and Vzz's axis say little."], "values": {"sites": {"Au1": {"isomer_shift_mm_per_s": null, "quadrupole_splitting_mm_per_s": 2.06, "Vzz_1e21_V_per_m2": 18.5, "asymmetry": 0.55, "Vzz_axis": "along b"}, "Au2": {"isomer_shift_mm_per_s": null, "quadrupole_splitting_mm_per_s": -2.01, "Vzz_1e21_V_per_m2": -17.8, "asymmetry": 0.64, "Vzz_axis": "at 81° to its shortest bond (to Ga)"}, "Au3": {"isomer_shift_mm_per_s": null, "quadrupole_splitting_mm_per_s": 1.16, "Vzz_1e21_V_per_m2": 9.85, "asymmetry": 0.84, "Vzz_axis": "at 85° to its shortest bond (to Cu)"}}}, "structure": {"cell": {"a": 12.223, "b": 7.117, "c": 4.689, "beta": 103.7}, "sites": [["Cu", "2a", 0, 0, 0], ["Au", "4i", 0.2198, 0, 0.0996], ["Au", "4i", 0.3521, 0, 0.6746], ["Au", "8j", 0.0723, 0.2988, 0.7853], ["Ga", "4i", 0.1268, 0, 0.5291]], "relaxed_in": "r²SCAN", "starting_structure": "a calculated one from the Alexandria database"}, "ground_state": {"method": "r²SCAN", "program": "dft", "energy_above_hull_meV_per_atom": 46, "magnetic_order": "none"}, "notes_on_the_results": {"notes": ["The parameters are for atoms at rest. Velocities are for the γ ray of 77.3 keV. The splitting has the sign of eQVzz, for the ground level's tabulated quadrupole moment Q of +547 mb (Stone, IAEA, INDC(NDS)-0833, 2021). A site's number counts its element's sites in the structure's order.", "At Au1 the isomer shift comes out as +1.25 mm/s.", "At Au2 the isomer shift comes out as +0.76 mm/s.", "At Au3 the isomer shift comes out as +1.04 mm/s.", "By Löwdin's projections in the DFT code, Au1's d orbitals hold 9.69 electrons, and dxy + dx²−y² − (dxz + dyz)/2 − dz² is −0.11, with z along the axis of Vzz; Au2's d orbitals hold 9.75 electrons, and dxy + dx²−y² − (dxz + dyz)/2 − dz² is +0.03, with z along the axis of Vzz; Au3's d orbitals hold 9.72 electrons, and dxy + dx²−y² − (dxz + dyz)/2 − dz² is 0.00, with z along the axis of Vzz. These counts move charge from anions to cations, so they compare only between sites with like neighbours, and to about 0.03 electron. A positive imbalance makes Vzz more positive, but uneven p orbitals, which aren't counted, often outweigh it.", "The isomer shift is against a source in Pt, from the density at the nucleus by a straight line that is fitted to the measured shifts of 12 sites. It misses those by nearly a fifth of their range, so the shift isn't given as a value."]}, "run_times": {"this_property": ["r²SCAN single point with electric field gradients (11 atoms, 972 k-points): 37 s on 16 vCPUs (Intel Xeon).", "r²SCAN single point with electric field gradients on a coarser k-mesh as a check (11 atoms, 480 k-points): 40 s on 4 vCPUs (Intel Xeon).", "r²SCAN single point (11 atoms, 480 k-points): 17 s on 16 vCPUs (AMD EPYC).", "Together these used 17 vCPU-minutes."]}}